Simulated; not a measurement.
{"material": "amorphous SiO₂/largely crystalline HfO₂ with an oxide layer of Po, at 10.9×10¹⁴ cations/cm²", "family": "thinner and thicker dipole layers between amorphous silica and largely crystalline hafnia", "design": {"dopant": "Po", "codopant": null, "share": 50, "cations": 12}, "added_cations_1e14_per_cm2": {"Po": 10.88}, "method": "Learned potentials made this structure. NEP89 quenched the two films, and PET-MAD relaxed them, and then, with every mass set to 25 u, melted the middle of the stack at 5000 K, held it at 3200 K for 4.5 ps, cooled it to 1400 K in 9 ps and then to 100 K, and relaxed it. r²SCAN at 500 eV (PAW, Γ point, dipole correction) then relaxed it for up to 12 steps, towards 0.12 eV/Å. Atoms tagged 0 stayed where the potentials put them, and those tagged 2 moved as one body. The undoped stacks' and crystalline oxides' values were calculated beforehand in the DFT code, with the same PAW files. A threshold shift is the vacuum step of a blank, which is the same stack with a layer of HfO₂, less this stack's. The blank's layer has as many cations as this one. What HSE06 adds to the blank is taken from a blank with eight. No cell was tested for whether bonds still join the silica to the hafnia.", "check_against_measurements": "At this dose the method failed its check. With La, Al and Y, mean shifts from the blank were 0.37 V off, where predicting no shift gives 0.29, though the three came out in the measured order. From the stack with no layer, which wasn't the check's zero, they were 0.20 V off. The measured values were interpolated or scaled from other doses, and the other elements and quantities are unchecked at this one. No measured shift was compared for Po.", "limits": "There is no silicon channel, gate metal or fixed charge, and the layer was put at the interface by hand. The potentials have no explicit long-range electrostatics. PET-MAD's energies favour large dipoles more than r²SCAN's do, so it probably exaggerates differences between layers. The slab's free faces can set its gap. The melt's height is fixed by an assumed volume for each oxide, which the added thickness mostly repeats.", "note": "This is one small glass. Its step scatters from glass to glass by 0.6 to 1.2 V, depending on the layer, so only the mean of many is a prediction. A state's shares are as the DFT code divides it among the atoms, and another division would give other shares.", "zero_of_the_shifts": "The blank only adds HfO₂ to HfO₂, which should shift nothing, yet its vacuum step lies 0.41 ± 0.05 V from that of the stack with no layer, for an unknown cause. So the zero of these shifts is unsure by about that much, and those from the blank were mostly more negative than the measured ones.", "threshold_shift_of_all_cells_V": {"mean": -0.994, "standard_error": 0.062, "cells": 125, "mean_from_the_stack_with_no_layer": -0.578}, "r2SCAN": {"vacuum_step_hafnia_less_silica_eV": -0.681, "slab_gap_eV": 2.869, "highest_filled_state_shares": {"Si": 0.0, "O": 0.95, "Hf": 0.04, "Po": 0.01}, "lowest_empty_state_shares": {"Si": 0.01, "O": 0.49, "Hf": 0.04, "Po": 0.46}, "threshold_shift_V": -0.634, "largest_force_left_eV_per_angstrom": 0.109, "dopants": {"Po": {"effective_coordination_number": 3.95, "oxygen_bond_angstrom": 2.101, "share_of_its_oxygens_on_Si": 0.36, "share_of_its_oxygens_on_Hf": 0.49}}, "Si_O_Si_bridges": 40, "oxygens_on_one_Si": 17, "O_O_bonds": 0}, "structure_from_the_learned_potentials": {"cell_angstrom": [10.5, 10.5, 31.0], "elements": "Si Si Si Si O Si O O O O O O O O Si O Si O O O O Si Si O Si O Si Si O Si O Si O O Si O O Si Si O Si O O O Si O Si O O O O O O O O Si O O O Si O O O O O O Si O O O Si O O O O Hf Hf Hf O O Hf O Hf O Hf O O Hf O O Hf Hf O O Hf Hf O O Hf Hf O O O O Hf O O Hf O Hf O O Hf O O O O O O O Hf O O O O Hf Hf O O O O O Hf Hf O O O O O O O O Hf Hf Po O Po O O O O O O O Po O O O O O O O Po O O O O O O Po O Po Po Po Po Po Po O O Po", "tags": "101101010100101010011001100100000010100100011100110111110010110101011110122222222111122111122121111111221112212121212212111211212211122212122222111111111111111111111111111111111111", "positions_angstrom": [[2.323, 6.851, 18.785], [0.029, 0.477, 6.167], [4.868, 1.331, 10.73], [2.211, 2.244, 9.894], [0.359, 4.674, 5.528], [10.095, 3.502, 10.717], [9.82, 3.483, 7.55], [5.387, 2.798, 10.24], [0.684, 6.24, 7.738], [1.049, 0.837, 15.444], [0.181, 1.954, 5.516], [3.672, 9.9, 7.819], [10.374, 7.284, 10.125], [10.15, 7.222, 5.539], [4.493, 3.895, 9.444], [7.643, 7.976, 5.617], [10.347, 6.022, 9.127], [6.54, 6.491, 7.415], [8.519, 3.264, 5.247], [5.742, 2.062, 17.491], [1.574, 8.374, 11.887], [5.299, 6.483, 8.427], [2.772, 0.63, 7.218], [2.933, 3.724, 9.893], [8.365, 10.056, 11.332], [7.267, 3.893, 7.469], [9.726, 9.904, 8.688], [8.145, 4.142, 16.581], [4.418, 3.445, 7.918], [9.18, 8.419, 6.044], [9.658, 9.838, 5.368], [4.358, 3.107, 6.348], [4.987, 6.878, 5.336], [2.139, 1.494, 8.446], [4.507, 6.6, 13.629], [1.559, 10.446, 6.376], [5.334, 0.159, 9.702], [0.732, 6.16, 6.108], [6.57, 6.749, 5.827], [3.42, 9.046, 10.373], [3.713, 6.039, 5.999], [9.44, 8.628, 7.662], [3.912, 6.239, 7.603], [6.078, 6.947, 13.73], [4.436, 9.385, 9.179], [9.408, 4.753, 17.407], [8.556, 4.02, 8.424], [9.779, 0.637, 7.612], [5.542, 1.164, 12.186], [4.262, 4.974, 13.808], [2.232, 6.563, 5.606], [8.461, 1.054, 11.94], [5.243, 5.338, 9.581], [9.773, 9.345, 11.766], [8.716, 3.217, 9.826], [0.394, 8.625, 10.837], [7.074, 5.351, 5.176], [8.817, 5.601, 8.747], [9.63, 3.675, 12.243], [9.993, 3.36, 5.939], [0.355, 4.792, 10.062], [3.232, 1.368, 10.825], [3.708, 4.437, 5.651], [0.572, 9.663, 9.568], [3.584, 1.677, 6.259], [0.728, 2.314, 10.545], [7.146, 3.866, 5.845], [3.924, 7.247, 12.253], [5.288, 8.028, 8.959], [8.444, 10.069, 9.703], [3.188, 8.659, 11.931], [5.812, 2.971, 5.614], [7.77, 2.837, 22.101], [0.704, 6.66, 25.771], [7.708, 6.66, 25.764], [4.207, 0.041, 24.293], [5.956, 2.706, 25.394], [7.707, 0.043, 24.295], [5.957, 4.176, 24.001], [9.459, 6.705, 23.808], [9.456, 2.706, 25.4], [8.335, 4.424, 14.937], [4.301, 9.623, 20.264], [9.237, 8.74, 17.317], [9.257, 1.402, 21.658], [5.958, 6.704, 23.808], [9.457, 4.177, 24.01], [4.207, 4.241, 20.525], [8.432, 2.435, 19.658], [3.712, 6.833, 17.858], [5.802, 6.22, 18.134], [7.707, 5.291, 24.291], [7.703, 3.854, 25.821], [4.18, 9.88, 18.227], [0.707, 5.293, 24.296], [9.825, 6.715, 17.807], [5.985, 5.533, 20.148], [1.772, 3.433, 17.377], [0.745, 9.596, 20.345], [2.232, 1.765, 21.66], [7.205, 9.197, 12.088], [1.298, 7.601, 17.6], [2.453, 1.457, 23.811], [2.456, 9.429, 24.01], [7.615, 4.161, 20.668], [0.644, 0.296, 22.153], [3.792, 2.829, 15.745], [0.705, 0.044, 24.297], [5.958, 1.454, 23.811], [5.9, 6.964, 21.652], [2.453, 6.708, 23.813], [9.383, 10.415, 20.266], [4.207, 5.292, 24.292], [2.498, 0.263, 20.366], [4.208, 6.658, 25.766], [4.185, 8.105, 21.784], [9.456, 9.428, 24.005], [4.208, 3.851, 25.819], [4.377, 0.215, 22.126], [5.958, 9.426, 24.004], [5.926, 1.558, 21.732], [5.894, 3.065, 20.301], [7.676, 5.579, 22.184], [0.706, 1.411, 25.771], [9.952, 6.744, 15.731], [9.647, 6.644, 21.609], [2.456, 2.705, 25.397], [7.803, 7.908, 21.377], [7.705, 9.102, 25.821], [0.704, 9.103, 25.822], [2.463, 3.154, 19.969], [0.828, 10.382, 18.349], [2.439, 6.971, 21.747], [2.455, 7.956, 25.398], [4.207, 9.1, 25.82], [0.707, 3.854, 25.824], [0.819, 5.59, 22.172], [7.707, 1.411, 25.77], [4.276, 5.537, 22.178], [4.206, 1.409, 25.766], [2.457, 4.178, 24.008], [9.456, 1.457, 23.814], [5.957, 7.954, 25.394], [9.456, 7.955, 25.394], [3.034, 4.85, 15.535], [7.784, 6.875, 18.479], [3.649, 2.411, 17.783], [5.713, 8.035, 19.785], [2.342, 8.183, 19.837], [8.268, 2.553, 16.852], [0.716, 8.094, 21.811], [6.78, 4.865, 17.062], [9.191, 2.013, 14.374], [3.514, 9.815, 12.99], [7.884, 8.744, 19.487], [5.844, 7.78, 16.806], [0.99, 5.714, 18.762], [5.941, 0.377, 20.035], [2.979, 5.908, 20.076], [8.745, 7.015, 13.154], [4.02, 2.755, 21.909], [0.391, 2.627, 21.239], [7.708, 2.631, 13.154], [5.275, 9.935, 15.206], [9.361, 5.13, 20.23], [9.845, 7.84, 19.742], [4.34, 4.272, 18.361], [6.478, 1.682, 14.518], [9.555, 9.676, 14.534], [7.551, 8.384, 13.989], [1.422, 4.579, 14.412], [9.957, 5.559, 14.113], [0.074, 0.689, 13.704], [0.53, 9.471, 16.625], [0.551, 3.683, 19.086], [7.388, 1.314, 18.226], [4.077, 8.696, 16.54], [3.589, 7.112, 14.886], [7.588, 0.311, 22.231], [4.572, 0.959, 14.066]]}, "structure_after_r2SCAN": {"cell_angstrom": [10.5, 10.5, 31.0], "elements": "Si Si Si Si O Si O O O O O O O O Si O Si O O O O Si Si O Si O Si Si O Si O Si O O Si O O Si Si O Si O O O Si O Si O O O O O O O O Si O O O Si O O O O O O Si O O O Si O O O O Hf Hf Hf O O Hf O Hf O Hf O O Hf O O Hf Hf O O Hf Hf O O Hf Hf O O O O Hf O O Hf O Hf O O Hf O O O O O O O Hf O O O O Hf Hf O O O O O Hf Hf O O O O O O O O Hf Hf Po O Po O O O O O O O Po O O O O O O O Po O O O O O O Po O Po Po Po Po Po Po O O Po", "tags": "101101010100101010011001100100000010100100011100110111110010110101011110122222222111122111122121111111221112212121212212111211212211122212122222111111111111111111111111111111111111", "positions_angstrom": [[2.67, 6.405, 18.705], [0.029, 0.477, 6.167], [4.858, 1.32, 10.763], [2.217, 2.221, 9.906], [0.359, 4.674, 5.528], [10.095, 3.458, 10.691], [9.82, 3.483, 7.55], [5.376, 2.764, 10.213], [0.684, 6.24, 7.738], [1.561, 0.378, 15.296], [0.181, 1.954, 5.516], [3.672, 9.9, 7.819], [10.473, 7.23, 10.128], [10.15, 7.222, 5.539], [4.494, 3.882, 9.445], [7.643, 7.976, 5.617], [10.361, 5.987, 9.117], [6.54, 6.491, 7.415], [8.519, 3.264, 5.247], [6.035, 1.547, 17.359], [1.58, 8.443, 11.93], [5.299, 6.483, 8.427], [2.772, 0.63, 7.218], [2.936, 3.702, 9.906], [8.353, 9.94, 11.327], [7.267, 3.893, 7.469], [9.726, 9.904, 8.688], [8.521, 3.765, 16.501], [4.418, 3.445, 7.918], [9.18, 8.419, 6.044], [9.658, 9.838, 5.368], [4.358, 3.107, 6.348], [4.987, 6.878, 5.336], [2.139, 1.494, 8.446], [4.478, 6.394, 13.486], [1.559, 10.446, 6.376], [5.301, 0.102, 9.775], [0.732, 6.16, 6.108], [6.57, 6.749, 5.827], [3.357, 8.922, 10.288], [3.713, 6.039, 5.999], [9.44, 8.628, 7.662], [3.912, 6.239, 7.603], [6.039, 6.82, 13.546], [4.424, 9.361, 9.17], [9.78, 4.326, 17.348], [8.556, 4.02, 8.424], [9.779, 0.637, 7.612], [5.568, 1.214, 12.2], [4.323, 4.756, 13.61], [2.232, 6.563, 5.606], [8.516, 0.972, 11.803], [5.242, 5.328, 9.576], [9.737, 9.186, 11.771], [8.713, 3.195, 9.811], [0.414, 8.592, 10.83], [7.074, 5.351, 5.176], [8.817, 5.601, 8.747], [9.63, 3.664, 12.21], [9.993, 3.36, 5.939], [0.359, 4.741, 10.03], [3.22, 1.334, 10.848], [3.708, 4.437, 5.651], [0.558, 9.668, 9.592], [3.584, 1.677, 6.259], [0.728, 2.275, 10.543], [7.146, 3.866, 5.845], [3.827, 7.063, 12.144], [5.312, 8.03, 8.948], [8.435, 9.964, 9.695], [3.223, 8.542, 11.855], [5.812, 2.971, 5.614], [8.168, 2.362, 21.935], [1.082, 6.192, 25.663], [8.085, 6.192, 25.656], [4.585, -0.427, 24.186], [6.334, 2.238, 25.286], [8.084, -0.425, 24.187], [6.334, 3.708, 23.893], [9.836, 6.237, 23.7], [9.833, 2.238, 25.293], [8.69, 4.143, 14.879], [4.68, 9.155, 20.161], [9.537, 8.341, 17.296], [9.65, 0.93, 21.587], [6.336, 6.236, 23.7], [9.835, 3.709, 23.902], [4.575, 3.782, 20.431], [8.805, 2.075, 19.405], [4.039, 6.38, 17.754], [6.156, 5.807, 18.063], [8.085, 4.823, 24.183], [8.08, 3.386, 25.713], [4.561, 9.438, 18.131], [1.085, 4.825, 24.189], [10.148, 6.288, 17.777], [6.354, 5.062, 20.055], [2.116, 3.13, 17.254], [1.11, 9.148, 20.225], [2.64, 1.289, 21.546], [7.211, 9.118, 12.146], [1.647, 7.202, 17.531], [2.831, 0.989, 23.704], [2.833, 8.961, 23.902], [7.972, 3.706, 20.531], [1.026, -0.151, 22.029], [4.149, 2.628, 15.576], [1.082, -0.424, 24.189], [6.336, 0.986, 23.703], [6.262, 6.494, 21.568], [2.83, 6.24, 23.705], [9.745, 9.976, 20.145], [4.584, 4.824, 24.184], [2.871, -0.194, 20.237], [4.586, 6.19, 25.659], [4.564, 7.655, 21.704], [9.833, 8.96, 23.897], [4.585, 3.383, 25.712], [4.721, -0.221, 21.999], [6.335, 8.958, 23.896], [6.312, 1.074, 21.618], [6.258, 2.574, 20.182], [8.062, 5.104, 22.062], [1.084, 0.943, 25.664], [10.343, 6.37, 15.706], [10.019, 6.188, 21.522], [2.834, 2.237, 25.289], [8.147, 7.47, 21.312], [8.083, 8.634, 25.714], [1.081, 8.635, 25.714], [2.856, 2.677, 19.82], [1.173, 9.955, 18.218], [2.808, 6.53, 21.663], [2.833, 7.488, 25.29], [4.585, 8.632, 25.713], [1.084, 3.386, 25.716], [1.189, 5.138, 22.042], [8.084, 0.943, 25.663], [4.66, 5.074, 22.069], [4.583, 0.941, 25.658], [2.834, 3.71, 23.9], [9.834, 0.989, 23.706], [6.335, 7.486, 25.286], [9.833, 7.487, 25.286], [3.153, 4.52, 15.36], [8.129, 6.46, 18.409], [3.945, 2.129, 17.599], [6.048, 7.547, 19.655], [2.717, 7.74, 19.747], [8.572, 2.152, 16.62], [1.09, 7.657, 21.717], [7.147, 4.434, 17.012], [9.642, 1.758, 14.215], [3.727, 9.664, 12.871], [8.236, 8.335, 19.452], [6.144, 7.302, 16.636], [1.339, 5.304, 18.715], [6.377, -0.156, 19.949], [3.345, 5.458, 19.99], [8.752, 6.736, 13.236], [4.391, 2.307, 21.81], [0.77, 2.175, 21.071], [7.979, 2.323, 13.237], [5.515, 9.384, 15.033], [9.744, 4.669, 20.107], [10.197, 7.398, 19.678], [4.727, 3.883, 18.267], [6.902, 0.974, 14.399], [9.792, 9.43, 14.603], [7.535, 8.131, 13.972], [1.537, 4.151, 14.302], [10.172, 5.35, 13.995], [0.422, 0.284, 13.684], [0.81, 9.0, 16.524], [0.888, 3.271, 19.054], [7.748, 0.938, 18.026], [4.371, 8.246, 16.499], [3.576, 6.834, 14.776], [7.983, -0.155, 22.114], [4.89, 0.574, 14.082]]}, "run_times": ["melt and quench of 2 cells with the learned potential PET-MAD, 64 runs (180 atoms): 2,282 to 5,614 s each on 4 vCPUs (AMD EPYC, Intel Xeon).", "r²SCAN relaxation, 125 runs (180 atoms): 620 to 2,383 s each on 16 vCPUs (AMD EPYC, Intel Xeon).", "HSE06 single point, 4 runs (180 atoms): 995 to 1,113 s each on 16 vCPUs (AMD EPYC)."]}